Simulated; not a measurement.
{"formula": "Al", "space_group": "Fm-3m", "property": "relaxed structure and ground state", "method": {"name": "BEEF-vdW", "program": "VASP 6.6.1", "in_general": "The crystal is relaxed with density functional theory in VASP, a plane-wave PAW code, using BEEF-vdW, a nonlocal van der Waals functional that was trained on molecules, solids and surfaces, with spin. DFT starts from a learned potential's guess (PET-MAD or PET-OMat) where that lies near the starting structure, and from the starting structure too where the guess goes far. A few collinear magnetic orders are tried wherever a moment survives, and the relaxation keeps the starting symmetry unless such an order lowers it. All this is at 0 K, for perfectly ordered crystals, without zero-point energy, spin–orbit coupling or a Hubbard U. VASP gives the energies, forces and stresses, and our own optimiser moves the atoms and the cell, with the stress corrected for the finite cutoff."}, "structure": {"cell": {"a": 4.022}, "sites": [["Al", "4a", 0, 0, 0]], "relaxed_in": "BEEF-vdW", "starting_structure": "a measured one from the Crystallography Open Database", "before_relaxation": {"space_group": "Fm-3m", "cell": {"a": 4.05}, "sites": [["Al", "4a", 0, 0, 0]]}}, "values": {"volume_Å3_per_atom": 16.27, "density_g_per_cm3": 2.75, "formation_energy_eV_per_atom": 0.0, "band_gap_eV": 0.0, "magnetic_order": "none"}, "measured": ["Measured at 298 K: a = 4.050 Å (Straumanis, Journal of Applied Physics, 1949; COD 9012002). The relaxed volume is 2.1% smaller."], "notes_on_the_results": {"notes": ["Relaxed Al: space group Fm-3m, 1 atom in the primitive cell, 16.27 Å³ per atom, 2.75 g/cm³", "Neighbours: Al has 12 Al at 2.84 Å [cuboctahedron].", "Formation energy: 0.000 eV per atom, from fcc Al (space group Fm-3m).", "Magnetism: no moments survive from a start with parallel spins.", "Band gap (BEEF-vdW): none, so it is a metal. The density of states at the Fermi level, averaged over about 0.1 eV, is 0.41 per eV per atom."]}, "run_times": {"this_calculation": ["VASP, BEEF-vdW single point (1 atom, 7×7×7 k-mesh, spin-polarised, light settings): 16 s on 16 vCPUs (AMD EPYC).", "The learned potential PET-OMat, finite-difference Hessian to precondition DFT's relaxation, 2 runs (1 atom): 10 s each on 4 vCPUs (AMD EPYC).", "VASP, BEEF-vdW relaxation, 2 runs (1 atom, 3 steps): 17 s (14×14×14 k-mesh) and 23 s (19×19×19 k-mesh) on 16 vCPUs (AMD EPYC).", "VASP, BEEF-vdW single point with band energies (1 atom, 14×14×14 k-mesh, bands at 232 k-points): 12 s on 16 vCPUs (AMD EPYC).", "Together these used 19 vCPU-minutes."]}}